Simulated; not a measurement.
{"formula": "SrPb3", "space_group": "Pm-3m", "property": "plasma frequency and Fermi velocity", "method": {"name": "r²SCAN", "program": "The DFT code and BoltzTraP2 26.3.1", "known_error": "In our tests on 28 metals, its plasma frequencies missed the measured ones by 13% in the median and were mostly too high, most of all in the magnets Fe and FeSn, at 1.7 and 2.6 times the measured."}, "notes": ["BoltzTraP2 interpolated the bands from 13991 irreducible k-points. The sums over the Fermi surface are at 300 K, without spin–orbit coupling. The plasma frequency is Drude's, unscreened. All electrons are taken to have one mean free path λ, which isn't calculated. Correlations that make electrons heavier are left out.", "The remaining notes are on the crystal's structure and ground state.", "A real form can lie above another if it is made at high pressure or temperature. DFT can also misrank two forms, as r²SCAN puts rutile above anatase, and hcp Co above bcc."], "caution": "The crystal's structure or ground state is in some doubt; see the notes after the results.", "values": {"plasma_frequency_eV": 4.27, "rms_fermi_velocity_1e5_m_per_s": 8.86, "resistivity_times_mean_free_path_1e-16_ohm_m2": 25.9}, "structure": {"cell": {"a": 5.005}, "sites": [["Sr", "1a", 0, 0, 0], ["Pb", "3c", 0, 0.5, 0.5]], "relaxed_in": "r²SCAN", "starting_structure": "a measured one from the Crystallography Open Database"}, "ground_state": {"method": "r²SCAN", "program": "dft", "energy_above_hull_meV_per_atom": 8, "magnetic_order": "none"}, "notes_on_the_results": {"notes": ["On their own k-mesh, these sums have 0.28 states per eV and atom at the Fermi level.", "The remaining notes are on the crystal's structure and ground state.", "The crystal's relaxation began in space group P4/mmm with 4 atoms in the primitive cell, and ended within 0.03 Å of the higher symmetry of space group Pm-3m.", "The crystal lies 8 meV per atom above another structure of this formula, one built by analogy with a form of SrPb₃, in space group R3m.", "Spin–orbit coupling takes the ground state's density of states at the Fermi level from 0.25 to 0.42 per eV per atom."]}, "run_times": {"this_property": ["r²SCAN single point with band energies, 9 runs (4 atoms, 360 k-points): from 8 s (bands at 70 k-points) to 23 s (bands at 320 k-points) on 4 vCPUs (AMD EPYC), summing to 2.3 min.", "r²SCAN single point with band energies, 8 runs (4 atoms, 360 k-points): from 12 s (bands at 1,001 k-points) to 28 s (bands at 3,498 k-points) on 16 vCPUs (AMD EPYC), summing to 2.8 min.", "BoltzTraP2, band interpolation and Boltzmann transport, 5 runs (4 atoms): from 8 s (3 bands, 70 irreducible k-points) to 44 s (4 bands, 2,548 irreducible k-points) on 4 vCPUs (AMD EPYC), summing to 84 s.", "BoltzTraP2, band interpolation and Boltzmann transport, 2 runs (4 atoms, 4 bands): 4.4 min (6,840 irreducible k-points) and 17 min (13,991 irreducible k-points) on 32 vCPUs (Intel Xeon).", "Together these used 13 vCPU-hours."]}}